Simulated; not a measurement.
{"formula": "Ba3InRu2O9", "space_group": "P6_3/mmc", "property": "surface energy and band edges", "of": {"face": "(0 0 0 1)", "terminations": ["In, with 3 O at 1.23 Å beneath it as cut", "3 O, with Ba at 0.09 Å beneath it as cut"]}, "method": {"name": "r²SCAN on a slab, with HSE06 for the band edges that are marked so", "program": "dft"}, "notes": ["The cut breaks 20.2 Ba–O (3.03 Å) and 10.1 In–O (2.14 Å) bonds per nm², for the two new faces together.", "The slab's two sides differ, so its energy and stress are their means, and any pair of numbers is in the order of the terminations.", "The slab is bare and stoichiometric. A learned potential (PET-OMat) chose its cut and starting positions, from which r²SCAN relaxed it, with its middle held.", "The remaining notes are on the crystal's structure and ground state.", "r²SCAN can choose the wrong magnetic order, or give one to a crystal that really has none."], "caution": "Some of these results are doubtful; see the notes after them.", "values": {"mean_surface_energy_J_per_m2": null, "ionisation_energy_eV": null, "electron_affinity_eV": null}, "structure": {"cell": {"a": 5.855, "c": 14.258}, "sites": [["Ba", "2b", 0, 0, 0.25], ["Ba", "4f", "1/3", "2/3", 0.0926], ["In", "2a", 0, 0, 0], ["Ru", "4f", "1/3", "2/3", 0.6603], ["O", "6h", 0.5117, 0.0234, 0.25], ["O", "12k", 0.1721, 0.3442, 0.5865]], "relaxed_in": "r²SCAN", "starting_structure": "a measured one from the Crystallography Open Database", "slab": {"atoms": 60, "thickness_A": 28.5, "surface_cell": {"a": 5.86, "b": 5.86, "gamma": 120.0}}}, "ground_state": {"method": "r²SCAN", "program": "dft", "energy_above_hull_meV_per_atom": 0, "magnetic_order": "antiferromagnetic"}, "notes_on_the_results": {"notes": ["The slab, or the cell that it's set against, may not have kept the crystal's state of spins and orbitals, since the slab has under a quarter of that cell's gap. So its figures are unreliable, and none is given as a value.", "The remaining notes are on the crystal's structure and ground state.", "Without a U, the gap in r²SCAN of a compound with moments on an open d shell can be several times too narrow.", "The ground state leaves out spin–orbit coupling, which is strong on Ru, and can change or remove the moments, and with them the order and any gap."], "on_the_method": {"known_error": "None applies, since it gives no value."}}, "run_times": {"this_property": ["The learned potential PET-OMat, first guess at the structure, which DFT may not use (30 atoms): 8 s on 4 vCPUs (Intel Xeon).", "The learned potential PET-OMat, screening and relaxations of candidate slabs, 4 runs: from 97 s (at most 96 atoms, 1 face) to 8.4 min (at most 200 atoms, 9 faces) on 16 vCPUs, summing to 16 min.", "r²SCAN single point, 19 runs (spin-polarised): from 18 s (30 atoms, 75 k-points) to 14 min (90 atoms, 40 k-points, cell with vacuum) on 16 vCPUs (AMD EPYC), summing to 78 min.", "r²SCAN single point, 4 runs (150 atoms, 40 k-points, spin-polarised, cell with vacuum): 22 to 30 min each on 32 vCPUs (Intel Xeon), summing to 1.8 h.", "r²SCAN single point, 4 runs (spin-polarised): from 44 s (30 atoms, 16 k-points, cell with vacuum) to 4.5 min (30 atoms, 70 k-points) on 4 vCPUs, summing to 10 min.", "r²SCAN relaxation in a fixed cell, 11 runs (spin-polarised, cell with vacuum): from 34 s (30 atoms, 16 k-points, 6 steps) to 25 min (90 atoms, 21 k-points, 13 steps) on 16 vCPUs, summing to 76 min.", "r²SCAN relaxation in a fixed cell, 2 runs (150 atoms, 21 k-points, spin-polarised, cell with vacuum): 14 min (8 steps) and 21 min (9 steps) on 32 vCPUs (AMD EPYC).", "HSE06 single point with band energies (30 atoms, 32 k-points, bands at 2 k-points, spin-polarised): 2.5 min on 16 vCPUs (AMD EPYC).", "r²SCAN single point with band energies, 2 runs (30 atoms, bands at 1 k-point, spin-polarised): 25 s (32 k-points) and 31 s (50 k-points) on 4 vCPUs (AMD EPYC).", "r²SCAN single point with band energies, 2 runs (120 atoms, bands at 18 k-points, spin-polarised, cell with vacuum): 9.0 min (15 k-points) and 9.8 min (10 k-points) on 16 vCPUs (AMD EPYC).", "HSE06 single point, 3 runs (spin-polarised, cell with vacuum): from 4.5 min (60 atoms, 6 k-points) to 28 min (90 atoms, 8 k-points) on 16 vCPUs (AMD EPYC), summing to 39 min.", "HSE06 single point (90 atoms, 8 k-points, spin-polarised, cell with vacuum): 9.9 min on 32 vCPUs (AMD EPYC).", "HSE06 single point, with its SCF unconverged (90 atoms, 6 k-points, spin-polarised, cell with vacuum): 14 min on 32 vCPUs (AMD EPYC).", "HSE06 single point, unfinished (90 atoms, 6 k-points, spin-polarised, cell with vacuum): 20 h on 32 vCPUs (AMD EPYC).", "Together these used 790 vCPU-hours.", "These runs were for 5 cuts of its faces together."]}}